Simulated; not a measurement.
{"formula": "Rh5CuZn6", "space_group": "Immm", "property": "optical response and colour of a metal", "method": {"name": "r²SCAN", "program": "dft", "known_error": "In our tests on 21 metals, its reflectance near 633 nm missed the measured one by 4 percentage points in the median, but by 19 to 28 in copper, TiN and AuAl₂, and in an earlier test by 38 in VN."}, "notes": ["The spectrum is that of independent particles, without local fields or spin–orbit coupling. The free electrons' damping isn't calculated, but taken as 0.1 eV. The transitions between bands are smeared by 0.1 eV, and their lifetimes, which would smooth peaks and dips, are left out.", "A reflectance is a flat surface's at normal incidence, and the colour is that of its mirror reflection in daylight. They and ε are means over polarisations. The film is free-standing and has that mean ε, and the sunlight is AM1.5G. The sphere is far smaller than the wavelength, and a value for a range is a mean over photon energy.", "The lowest plasmon is taken as the first energy at which ε₁ rises through zero with an ε₂ under 2, or under 5 if that zero is sharp. The strongest peak of energy loss can lie far higher. Over 8 eV ε₁ often grazes zero, so the plasmon can be many eV wide, and another zero could have counted. Its energy hasn't been tested against measurement."], "structure": {"cell": {"a": 4.183, "b": 6.014, "c": 12.57}, "sites": [["Rh", "2a", 0, 0, 0], ["Rh", "4i", 0, 0, 0.3392], ["Rh", "4j", 0.5, 0, 0.1673], ["Cu", "2d", 0.5, 0, 0.5], ["Zn", "4h", 0, 0.2539, 0.5], ["Zn", "8l", 0, 0.2484, 0.1674]], "relaxed_in": "r²SCAN", "starting_structure": "a calculated one from the Alexandria database"}, "values": {"unscreened_plasma_energy_of_free_electrons_eV": 5.23, "least_unscreened_plasma_energy_over_polarisations_eV": 4.82, "polarisation_of_plasmon_and_onset": "along a", "lowest_plasmon_eV": 13.61, "interband_onset_eV": null, "reflectance_percent": {"450 nm": 53, "550 nm": 57, "633 nm": 57, "650 nm": 57}, "permittivity_at_633_nm": {"ε1": -3.4, "ε2": 21}, "interband_ε2": {"0.5 eV": 50, "0.75 eV": 26, "1 eV": 19, "1.25 eV": 18, "1.5 eV": 19, "2 eV": 20, "3 eV": 9.8, "5 eV": 5.6}, "plasmonic_quality_−ε1/ε2_at_633_nm": 0.17, "colour_CIELAB": {"L*": 80, "a*": -1, "b*": 4, "C*": 4}, "sunlight_absorbed_by_an_opaque_piece_percent": 39, "daylight_through_a_10_nm_film_percent": 25, "width_of_hyperbolic_range_eV": 0.0, "absorption_of_a_small_sphere_in_water_um2_per_um3": {"400 to 700 nm": 19, "700 to 1350 nm": 6.5}, "mean_interband_ε2_from_800_to_2500_nm": 24}, "ground_state": {"method": "r²SCAN", "program": "dft", "energy_above_hull_meV_per_atom": 0, "magnetic_order": "none"}, "notes_on_the_results": {"notes": ["The free electrons' plasma energy is 5.23 eV (5.7 along a, 5.2 along b and 4.8 along c). The plasmon is given for light polarised along a, where the crystal conducts best. That polarisation's ε₁ first rises through zero at 4.33 eV, but with an ε₂ of 5.4 that is too damped to count as a plasmon. The lowest zero that is sharp, or has little loss, is the plasmon at 13.61 eV.", "Up to 8 eV, the mean ε₂ of the transitions between bands has a local peak of 9.0 at 5.4 eV. For light polarised along a, the ε₂ of the transitions between bands is already over 1 at 0.3 eV, the lowest energy that is looked at, so no onset is given. A clear window, in which it stays under 1 just above the plasmon, is looked for only where the plasmon lies under 5 eV.", "Between 0.5 and 5 eV, a small sphere of it in water absorbs with its most prominent peak at 4.24 eV, where its cross-section for each volume is 63 μm² per μm³ and ε is −0.82 + 5.8i for the polarisation that absorbs most. The sphere's plasmon needs ε₁ near −3.5 and a small ε₂.", "From 6.12 eV to 6.69 eV, ε₁ is negative for one polarisation and positive for another, and that is the widest of several such stretches. But to count as hyperbolic it has to be larger in size than ε₂ in both, and no such range is 0.05 eV wide. Within that stretch it comes nearest at 6.44 eV, where ε is 0.15 + 4.9i along a, −0.20 + 5.2i along b and 0.20 + 5.1i along c."]}, "run_times": {"this_property": ["r²SCAN single point with independent-particle optics (12 atoms, 432 k-points, 165 bands, k·p interpolation between the k-points): 3.7 min on 4 vCPUs (AMD EPYC)."]}}